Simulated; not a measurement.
{"step": "SiCl* + H* → HCl* + Si*", "face": "NiSi(010)", "about": "Part of a network of reactions for the thermal atomic layer deposition of NiSi on itself. The slab was cut from the crystal at rev-vdW-DF2's lattice (a = 5.156, b = 3.364, c = 5.600 Å), and is 6.7 Å thick, with its lowest 40% of atoms held and Ni and Si outermost. In rev-vdW-DF2 its surface energy is 16% above that of the lowest face that was tried, (111), at chemical potentials midway between those of the film's equilibria with its two neighbouring solids. In rev-vdW-DF2's tests of this slab with Cl, CO and an adatom, a finer k-mesh than the energies' moved an energy of adsorption by up to 0.01 eV (0.9%), a wider cell (where the site was the same) by 0.05 eV (3.9%), and more held layers by 0.03 eV (2.3%), where the percentages are of those energies' mean size. Large adsorbates in the wide cell also shift the top atoms sideways, by up to 0.5 Å, which those tests don't cover. ", "method": "Plane-wave PAW DFT in our DFT code. rev-vdW-DF2 made the structures and vibrations, from starts that learned potentials proposed, and r²SCAN+rVV10, optB88-vdW and RPBE are single points on those structures. optB88-vdW is close kin to rev-vdW-DF2, so their agreement shows little, and RPBE has no dispersion, so it binds large fragments too weakly. A star marks what is adsorbed. Each fragment is alone in its cell on a clean face, where a film that grows is crowded and rough. Energies are electronic, with no zero-point energy unless they say so. The slab is Ni40Si40, with its lowest 32 atoms held, in a cell of 1.16 nm² by 22.5 Å, with a dipole correction. Its k-mesh is 2×2 shifted for structures and 3×3 shifted for energies, which are extrapolated from a Gaussian smearing of 0.2 eV. Each energy had a search for lower electronic states. rev-vdW-DF2's also tested for a magnet, and the other methods have spin only where it found one. Wavenumbers are with the slab held still, so by the reduced mass the stretch of a bond to one of its atoms is too low, by up to about half where that atom is much the lighter. Reactants and products are each at their lowest found, and apart, from runs that aren't among those timed here. Atoms count as bonded within 1.22 times the sum of their covalent radii plus 0.1 Å, and hollows of different stacking aren't told apart.", "search": "The learned potential PET-MAD began 36 scans and 80 guesses with the bonds half made, and refined the lowest, which it also tried at 24 other places. Another learned potential climbed from 32 copies of the lowest tops. DFT tried 3 of the lowest paths, and a lower one may exist. Moves between sites and conformers are taken to be faster than the step. One calculator jumped between all these structures, which is the likely cause of any warning on its trajectory's energy.", "known_errors": ["Against 15 barriers of small molecules on Ru, Rh, Ir and NiAl, derived from measurements (three are those of functionals that match molecular beams, one of them RPBE), the mean absolute error was 0.41 eV (46% of the mean size) in rev-vdW-DF2, 0.50 (55%) in r²SCAN+rVV10, 0.35 (39%) in optB88-vdW and 0.16 (18%) in RPBE. On average rev-vdW-DF2 put the 7 from the gas 0.56 eV (77%) too low, the 5 splittings on the surface 0.29 eV (31%) too low and the 3 recombinations 0.28 eV (22%) too high. In rev-vdW-DF2, 29 differences between them of over 0.2 eV (0.87 on average) were 58% off, and 86% had the right sign. So rev-vdW-DF2 missed our pass mark (0.2 eV and 25%, with differences under 50% off and 85% right in sign). RPBE met it. Trends between faces are barely tested. No measured case had a halogen, a precursor or a large ligand, or was on Mo or a silicide.", "A random 162 steps were searched again on PET-MAD alone, about three times as hard and from another seed. In rev-vdW-DF2 its top was over 0.1 eV lower (about 14% of a typical barrier) in 24, and that much higher in 11. Only 10 of the lower ones were converged saddles that lead to the products, and those were at most 0.5 eV lower.", "As a test of the program alone, VASP made r²SCAN+rVV10 single points on the same structures for 1099 steps of smaller fragments without spin. Its barriers differed from our DFT code's by a mean 0.004 eV (0.6% of their mean size), and by at most 0.03."], "outcome": "On the lowest proposed path DFT couldn't converge this step's saddle, so the barrier is only an estimate, which may be too high or too low. The top is no stationary point: DFT relaxed it with its reacting coordinates held where PET-MAD's path was highest, and with springs on any other bond within the adsorbate that was about to part. ", "reaction_energy_eV": {"rev-vdW-DF2": 1.57, "r²SCAN+rVV10": 1.74, "optB88-vdW": 1.63, "RPBE": 1.62, "range": "0.17 eV, 10% of their mean size (0.17 eV without RPBE)", "signs": "agree"}, "in_rev-vdW-DF2": {"apart": {"SiCl*": "Si to 2 Ni and 2 Si", "H*": "H to 1 Si", "HCl*": "no bond to the slab", "Si*": "Si to 2 Ni and 3 Si"}, "at_the_top": {"bonds_to_the_slab_Å": {"Si1–Ni(s)": [2.28], "Si1–Si(s)": [2.31, 2.4, 2.81], "Cl2–Ni(s)": [2.48]}, "own_bonds_Å": {"Cl2–H3": 1.37}, "bader_charge_e": 0.2, "bader_charges_e": {"Si1": 0.29, "Cl2": -0.34, "H3": 0.26}, "work_function_eV": {"clean": 5.01, "with_it": 4.9}, "d_band_centre_of_the_bonded_atoms_when_clean_eV": -1.77, "largest_move_of_a_slab_atom_Å": 0.33, "wavenumbers_cm-1": "87i 72 94 120 192 232 309 363 1854", "structure_Å": "Si1 0.00 0.00 0.94; Cl2 -2.64 2.04 2.30; H3 -2.84 3.20 1.60; Si(s) 1.14 0.33 -1.61; Si(s) 0.33 2.21 0.05; Si(s) -2.09 -0.38 0.03; Ni(s) 1.70 -1.20 0.02; Ni(s) -3.54 1.38 0.08"}}, "notes": ["In rev-vdW-DF2, r²SCAN+rVV10, optB88-vdW the top lies below the reactants or the products, so the barrier is only the rise to the higher of those."], "run_times": ["a search for a fragment's poses with the learned potential PET-MAD (82 atoms): 186 s on 16 vCPUs (AMD EPYC).", "a search for a step's saddles with the learned potential PET-MAD (83 atoms): 3,688 s on 16 vCPUs (AMD EPYC).", "rev-vdW-DF2 search for a saddle and its ends in our DFT code, with the learned potential PET-MAD choosing the steps, 2 runs (83 atoms): 450 to 4,592 s each on 16 vCPUs (AMD EPYC).", "rev-vdW-DF2 relaxation of a slab in our DFT code (80 atoms): 40 s on 16 vCPUs (Intel Xeon).", "rev-vdW-DF2 single point on a slab in our DFT code, with a search for lower electronic states, 3 runs (80 to 83 atoms): 25 to 300 s each on 16 vCPUs (AMD EPYC, Intel Xeon).", "r²SCAN+rVV10 single point on a slab in our DFT code, with a search for lower electronic states, 2 runs (80 to 83 atoms): 179 to 243 s each on 16 vCPUs (AMD EPYC, Intel Xeon).", "optB88-vdW single point on a slab in our DFT code, with a search for lower electronic states, 2 runs (80 to 83 atoms): 35 to 48 s each on 16 vCPUs (AMD EPYC, Intel Xeon).", "RPBE single point on a slab in our DFT code, with a search for lower electronic states, 2 runs (80 to 83 atoms): 28 to 89 s each on 16 vCPUs (AMD EPYC, Intel Xeon).", "searches for saddles and their ends with a learned potential, and not DFT (83 atoms): 29 s on one shared H100.", "rev-vdW-DF2 force constants of an adsorbate by finite differences in our DFT code (83 atoms): 249 s on 16 vCPUs (AMD EPYC)."]}